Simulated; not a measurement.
{"formula": "C10H16N2O7", "space_group": "P1", "property": "point defect", "of": {"defect": "N vacancy", "site_is_one_of": [["N", "1a", 0.0517, 0.5199, 0.7955], ["N", "1a", 0.1205, 0.5208, 0.0244], ["N", "1a", 0.4796, 0.8103, 0.7398], ["N", "1a", 0.5388, 0.5887, 0.7597]]}, "method": {"name": "HSE06 supercell at one k-point, with the atoms held where r²SCAN+rVV10 left them after a search in PBEsol, and corrected for its size", "program": "VASP 6.6.1, with our DFT code for the band gap and the permittivities, and pydefect 0.10.1 for the correction", "known_error": "Seven anion vacancies' levels were 0.5 eV from measured ones on average."}, "notes": ["Only the nearest neighbours are listed, so longer bonds may be left out.", "The remaining notes are on the crystal's structure and ground state.", "The gap in r²SCAN+rVV10 is typically 20 to 30% too narrow, by our tests."], "caution": "Some of these results are doubtful; see the notes after them.", "values": {"host_band_gap_eV": 4.14, "stable_charges": [1, 0, -1], "transition_levels": [{"charges": "+1/0", "above_valence_band_eV": 0.81, "below_conduction_band_eV": 3.33}, {"charges": "0/-1", "above_valence_band_eV": 2.68, "below_conduction_band_eV": 1.46}]}, "structure": {"cell": {"a": 7.121, "b": 9.781, "c": 10.53, "alpha": 117.76, "beta": 105.8, "gamma": 91.56}, "sites": [["C", "1a", 0, 0, 0], ["C", "1a", 0.0159, 0.8305, 0.9288], ["C", "1a", 0.0581, 0.7562, 0.0138], ["C", "1a", 0.0772, 0.5965, 0.9465], ["C", "1a", 0.0929, 0.0966, 0.6962], ["C", "1a", 0.1094, 0.0901, 0.5514], ["C", "1a", 0.2425, 0.3869, 0.3427], ["C", "1a", 0.3213, 0.0815, 0.5442], ["C", "1a", 0.4543, 0.375, 0.3407], ["C", "1a", 0.5173, 0.7413, 0.8248], ["C", "1a", 0.5323, 0.5092, 0.3223], ["C", "1a", 0.5361, 0.8186, 0.9799], ["C", "1a", 0.5779, 0.5099, 0.838], ["C", "1a", 0.5749, 0.741, 0.0622], ["C", "1a", 0.5966, 0.5819, 0.9882], ["C", "1a", 0.5931, 0.8211, 0.2261], ["C", "1a", 0.7423, 0.502, 0.3132], ["C", "1a", 0.879, 0.0999, 0.6952], ["C", "1a", 0.9891, 0.7441, 0.7718], ["C", "1a", 1.0081, 0.5901, 0.7091], ["H", "1a", 0.0155, -0.019, 0.4539], ["H", "1a", 0.0652, 0.404, 0.7414], ["H", "1a", 0.0209, 0.0503, 0.1205], ["H", "1a", 0.0459, 0.6808, 0.3565], ["H", "1a", 0.0776, 0.8169, 0.134], ["H", "1a", 0.1199, 0.4035, 0.9687], ["H", "1a", 0.127, 0.5789, 0.136], ["H", "1a", 0.1332, 0.2622, 0.5088], ["H", "1a", 0.1104, 0.0678, 0.9865], ["H", "1a", 0.1321, -0.0119, 0.6944], ["H", "1a", 0.2542, 0.7736, 0.3999], ["H", "1a", 0.3481, 0.208, 0.8574], ["H", "1a", 0.4352, 0.4955, 0.2146], ["H", "1a", 0.4512, 0.2646, 0.2403], ["H", "1a", 0.4717, 0.7511, 0.6291], ["H", "1a", 0.4826, 0.9278, 0.7897], ["H", "1a", 0.4656, 0.7736, 0.2419], ["H", "1a", 0.5291, 0.529, 0.6467], ["H", "1a", 0.5196, 0.9407, 0.0323], ["H", "1a", 0.5315, 0.2951, 0.4818], ["H", "1a", 0.5947, 0.3893, 0.7734], ["H", "1a", 0.6002, 0.9476, 0.2741], ["H", "1a", 0.6048, 0.984, 0.5823], ["H", "1a", 0.6304, 0.5171, 0.0489], ["H", "1a", 0.631, 0.2381, 0.0248], ["H", "1a", 0.666, 0.7144, 0.4807], ["H", "1a", 0.6528, 0.1822, 0.8651], ["H", "1a", 0.7247, 0.7992, 0.2912], ["H", "1a", 0.8552, 0.0167, 0.9452], ["H", "1a", 0.9533, 0.7968, 0.6999], ["H", "1a", 0.9789, 0.372, 0.2165], ["H", "1a", 0.9918, 0.5168, 0.5908], ["O", "1a", 0.0448, 0.2229, 0.5457], ["O", "1a", 0.1214, 0.3598, 0.2119], ["O", "1a", 0.1302, 0.722, 0.3175], ["O", "1a", 0.1968, 0.4202, 0.4559], ["O", "1a", 0.2141, 0.2314, 0.8262], ["O", "1a", 0.3911, 0.1662, 0.5035], ["O", "1a", 0.4067, 0.9844, 0.5772], ["O", "1a", 0.5313, 0.6558, 0.4442], ["O", "1a", 0.5659, 0.1646, 0.9163], ["O", "1a", 0.5796, 0.3855, 0.4749], ["O", "1a", 0.7561, 0.972, 0.5874], ["O", "1a", 0.7681, 0.3782, 0.2075], ["O", "1a", 0.8315, 0.214, 0.7888], ["O", "1a", 0.8702, 0.621, 0.4085], ["N", "1a", 0.0517, 0.5199, 0.7955], ["N", "1a", 0.1205, 0.5208, 0.0244], ["N", "1a", 0.4796, 0.8103, 0.7398], ["N", "1a", 0.5388, 0.5887, 0.7597]], "relaxed_in": "r²SCAN+rVV10", "starting_structure": "a measured one from the Crystallography Open Database"}, "ground_state": {"method": "r²SCAN+rVV10", "program": "our DFT code", "energy_above_hull_meV_per_atom": 149, "magnetic_order": "none"}, "notes_on_the_results": {"notes": ["Charges from +3 to −1 were calculated, in a supercell of 140 atoms whose images lie 10.5 Å apart. There, at one mean-value k-point, away from Γ, VASP relaxed ten defect structures with PBEsol, and then, with r²SCAN+rVV10, the best at each charge that the defect held. A relaxation stops, often at its first step in the second functional, once it is predicted to gain under 4 meV more in the first or 8 meV in the second, and that gain is counted. One that runs out of steps may have up to 50 meV left. The size correction (after Kumagai and Oba) uses a static permittivity of 3.9 to 4.3 by axis. Of the four sites that N has, only three were calculated.", "VASP then ran HSE06 on three of the defect's structures and on the perfect cell, with the atoms held. Those are the states that were stable in r²SCAN or might become so, and the hybrid hasn't tested any other charge. The valence-band top is the perfect cell's highest level, moved by r²SCAN's step from its k-point to the true top, and the gap of 4.1 eV is HSE06's by our DFT code.", "As the Fermi level rises through the gap, the defect's charge goes from +1 to 0, then −1. (+1/0) lies 0.81 eV above the valence-band top and 3.33 eV below the conduction-band bottom. (0/−1) lies 2.68 eV above the valence-band top and 1.46 eV below the conduction-band bottom.", "Counting from the valence-band top, the study from r²SCAN+rVV10's energies, in the same gap, has (+1/0) at 0.65 eV; (0/−1) at 2.74 eV.", "At a charge of +1, one H atom nearby moves 1.6 Å towards the site, and then has 1 C at 1.08 Å, while 3 other H atoms move 0.8 to 1.3 Å, and 6 atoms have between them formed 2 H–O bonds of 0.98 to 1.03 Å and 1 C–C bond of 1.48 Å. At a charge of 0, with one unpaired electron and 83% of the atoms' spin on two C and one N, one H atom nearby moves 1.8 Å, into the empty site, and then has 1 C at 1.10 Å, while 2 other H atoms move 1.0 to 1.2 Å, and 3 atoms have between them formed 1 C–H bond of 1.10 Å and 1 C–C bond of 1.50 Å. At a charge of −1, one H atom nearby moves 1.8 Å, into the empty site, and then has 1 C at 1.10 Å, while one other H atom moves 1.3 Å, and 3 atoms have between them formed 1 C–H bond of 1.10 Å and 1 C–C bond of 1.51 Å.", "It didn't settle on every site, so a lower one may have been missed.", "HSE06 often makes so wide a gap too narrow, by a few tenths of an eV or, in the widest, by over 2 eV, so levels may lie further from one edge or both than is given, and one just inside the true gap may be missed."]}, "run_times": {"this_property": ["Our DFT code, r²SCAN single point, 2 runs (70 atoms): 18 s (24 k-points) and 50 s (80 k-points) on 16 vCPUs (AMD EPYC).", "Our DFT code, r²SCAN single point with band energies, 2 runs (70 atoms, 24 k-points): 24 s (bands at 15 k-points) and 52 s (bands at 76 k-points) on 16 vCPUs (AMD EPYC).", "Our DFT code, HSE06 single point with band energies (70 atoms, 12 k-points, bands at 2 k-points): 5.4 min on 32 vCPUs (Intel Xeon).", "Our DFT code, r²SCAN single point with band energies (70 atoms, 36 k-points, bands at 4 k-points): 46 s on 16 vCPUs (Intel Xeon).", "Our DFT code, r²SCAN DFPT Γ-point phonons, permittivity and Born charges with their ground state (70 atoms, 24 k-points, further k-points of its own for the field's response): 13 min on 16 vCPUs (Intel Xeon).", "pydefect, finite-size charge corrections, 12 runs: 2 to 3 s each on 4 vCPUs, summing to 26 s.", "Its runs, timed or not, include those on the perfect crystal, and the semilocal search for the defect's structures."]}}